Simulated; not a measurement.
{"formula": "RaCuP2O7", "space_group": "P-1", "property": "band gap", "method": {"name": "HSE06, without phonons or spin–orbit coupling, but for the values that name the coupling", "program": "dft", "known_error": "In our tests on nine magnetic oxides of copper, HSE06's gap was always wider than the measured one, by 1.4 eV on average."}, "notes": ["Whether the gap is direct is judged in the zone of the magnetic cell, which is twice as large as the crystal's primitive cell and folds its bands.", "Excitations within a partly filled d shell can absorb light far below this gap.", "That is with the moments along c, and is only an estimate, since a magnet's band edges may be other states in the two methods.", "The remaining notes are on the crystal's structure and ground state.", "Nearly all the compounds of Ra from which the hull is built are copies of like elements' compounds, so a missing competing phase is likelier than usual.", "r²SCAN can choose the wrong magnetic order, or give one to a crystal that really has none."], "structure": {"cell": {"a": 5.241, "b": 7.559, "c": 7.766, "alpha": 102.94, "beta": 90.94, "gamma": 95.65}, "sites": [["Ra", "2i", 0.1997, 0.2755, 0.4257], ["Cu", "2i", 0.1824, 0.1418, 0.9024], ["P", "2i", 0.2897, 0.6956, 0.9038], ["P", "2i", 0.3051, 0.7643, 0.2751], ["O", "2i", 0.0807, 0.8833, 0.2888], ["O", "2i", 0.0911, 0.8364, 0.9201], ["O", "2i", 0.227, 0.5381, 0.7501], ["O", "2i", 0.2711, 0.6232, 0.0851], ["O", "2i", 0.2927, 0.6548, 0.4154], ["O", "2i", 0.4358, 0.1211, 0.718], ["O", "2i", 0.4367, 0.2121, 0.0953]], "relaxed_in": "r²SCAN", "starting_structure": "a guess, made by putting other elements into another crystal's structure, with its cell estimated from like compounds, by learned potentials and a fit to DFT's volumes"}, "values": {"band_gap_eV": 4.33, "gap_type": "indirect", "least_direct_gap_eV": 4.37, "band_gap_with_spin_orbit_eV": 4.32, "sizes_of_the_largest_moments_within_atomic_spheres_μB": {"Cu": 0.79}}, "ground_state": {"method": "r²SCAN", "program": "dft", "energy_above_hull_meV_per_atom": 0, "band_gap_eV": 1.85, "band_gap_with_spin_orbit_eV": 1.85, "magnetic_order": "antiferromagnetic"}, "notes_on_the_results": {"notes": ["The gap with spin–orbit coupling is HSE06's, less the 0.01 eV that the coupling takes from the gap in r²SCAN on this structure."]}, "run_times": {"this_property": ["HSE06 single point with band energies (44 atoms, 8 k-points, bands at 1 k-point, spin-polarised): 55 s on 32 vCPUs (Intel Xeon)."]}}